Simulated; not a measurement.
{"formula": "CaZnSi", "space_group": "P6_3/mmc", "property": "plasma frequency and Fermi velocity", "method": {"name": "r²SCAN", "program": "The DFT code and BoltzTraP2 26.3.1", "known_error": "In our tests on 28 metals, its plasma frequencies missed the measured ones by 13% in the median and were mostly too high, most of all in the magnets Fe and FeSn, at 1.7 and 2.6 times the measured."}, "notes": ["BoltzTraP2 interpolated the bands from 208 irreducible k-points. The sums over the Fermi surface are at 300 K, without spin–orbit coupling. The plasma frequency is Drude's, unscreened. All electrons are taken to have one mean free path λ, which isn't calculated. Correlations that make electrons heavier are left out.", "The remaining notes are on the crystal's structure and ground state.", "A crystal with this formula and space group has been made, but this one began from another, predicted structure, and needn't have the same arrangement of atoms."], "structure": {"cell": {"a": 4.156, "c": 17.065}, "sites": [["Ca", "2a", 0, 0, 0], ["Ca", "2b", 0, 0, 0.25], ["Zn", "4f", "1/3", "2/3", 0.1251], ["Si", "4f", "1/3", "2/3", 0.6232]], "relaxed_in": "r²SCAN", "starting_structure": "a calculated one from the Alexandria database"}, "values": {"plasma_frequency_eV": 2.72, "rms_fermi_velocity_1e5_m_per_s": 4.72, "resistivity_times_mean_free_path_1e-16_ohm_m2": 34.1, "lowest_plasma_frequency_eV": 2.33, "highest_plasma_frequency_eV": 2.9, "resistivity_times_mean_free_path_along_best_axis_1e-16_ohm_m2": 32.3, "resistivity_times_mean_free_path_along_worst_axis_1e-16_ohm_m2": 38.5}, "ground_state": {"method": "r²SCAN", "program": "dft", "energy_above_hull_meV_per_atom": 23, "magnetic_order": "none"}, "notes_on_the_results": {"notes": ["The plasma frequency is 2.90 eV in the ab plane and 2.33 along c, with a root mean square of 2.72. On their own k-mesh, these sums have 0.27 states per eV and atom at the Fermi level.", "The resistivity times λ is 32.3 × 10⁻¹⁶ Ω m² in the ab plane and 38.5 along c, with a harmonic mean of 34.1.", "The remaining notes are on the crystal's structure and ground state.", "The crystal lies 23 meV per atom above another structure of this formula, one from the Materials Project in space group P6_3/mmc too but with its atoms arranged differently."]}, "run_times": {"this_property": ["r²SCAN single point with band energies (12 atoms, 300 k-points, bands at 32 k-points): 26 s on 4 vCPUs (Intel Xeon).", "r²SCAN single point with band energies, 4 runs (12 atoms, 300 k-points): from 12 s (bands at 90 k-points) to 31 s (bands at 320 k-points) on 16 vCPUs (Intel Xeon), summing to 75 s.", "BoltzTraP2, band interpolation and Boltzmann transport, 3 runs (12 atoms, 10 bands): from 3 s (32 irreducible k-points) to 4 s (208 irreducible k-points) on 4 vCPUs (AMD EPYC), summing to 11 s.", "Together these used 22 vCPU-minutes."]}}